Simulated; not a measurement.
{"series": "XPS lines: the Si vacancy in a stack of SiO₂ on Si(110), by its depth at interface 1, Si(110) under SiO₂", "what_changes": "its depth. The atom with the hole differs too, as each member says", "about": "These values are gathered from the members' own records, and the series may have further members that aren't given here. A pair of members is compared in the methods that have both. The methods disagree on it if two put it in opposite orders, each by more than any stated margin, and it's otherwise too close to tell if one is within that margin. Signs are counted likewise. A percentage is null where the mean size is within the margin. Agreement between methods doesn't show that they're right.", "quantities": [{"quantity": "the change that the defect makes in an atom's Si 2p binding energy, in eV, with the defect in charge −2", "methods_and_checks": ["XPS binding energies by ΔSCF in VASP 6.6.1, with plane waves to 420 eV and PAW potentials, in the screened hybrid HSE06, the meta-GGA r²SCAN and the GGA PBEsol, each self-consistent. A binding energy is the total energy with one core electron taken from one atom, less the ground state's, with the atoms held. The valence electrons relax about the hole. The hole is spherical and has no spin, and the other core electrons are frozen, so there are no multiplets, spin–orbit splittings, satellites or widths. The structures were relaxed beforehand in our DFT code's HSE06. The runs have the one k-point (¼, ¼, ¼). The electron leaves the cell, and the hole's periodic images are removed by this study's own solution of Komsa and Pasquarello's model, with the layers' calculated optical permittivities. That leaves a lone hole at its nearest interface, with the thick layer on each side going on for ever, and with any layer of under 8.5 Å between them as it is. No layer has free carriers. The defect has the lowest form that a search found near its site, from starts that were built by rule or proposed by learned potentials. It's named as it was built, and its bonds show what it became. Only a few of the added and near atoms have a hole. Most near ones were picked for a bond to an added atom or for the largest change of their potential in our DFT code, so they aren't typical. Each charge has the spin that a search for lower electronic states found in our DFT code, and keeps it with the hole. Of the charges that stayed at the defect, those given are up to three that HSE06 has lowest as the Fermi level crosses the gap of Si, with the one at its top, and the neutral one of a bare O vacancy. None under −4 was tried, and those over +4 only for some impurities and added protons. The defect's own images are removed by that model too, with static permittivities, and its cell is lined up with the clean stack at the far atoms. Each binding energy is calculated as a difference from the same line in a gas, and put on an absolute scale by the measured Si 2p at 107.3 eV in SiH₄ (as given in Ozaki, arXiv:1607.05544, 2016). A shift uses no measured value. The valence edge of Si is its bulk's, at the layer's middle in the clean stack, in each functional's own bands, and a crystal's includes spin–orbit coupling. Its distance from this cell's last filled level is our DFT code's, with r²SCAN's for PBEsol. A measurement from the Fermi level is higher by that level's height over the edge. Against measurements, this study's HSE06 values (r²SCAN's at metals) were off on average by 0.32 eV (28.4%) in 55 shifts of atoms at interfaces or defects (with the right sign in 50 of the 51 of 0.3 eV or more), 0.33 eV (12.1%) in 16 shifts between layers (with the right sign in 16 of the 16 of 0.3 eV or more) and 0.42 eV (42% of a typical shift of 1 eV) in 38 lines counted from another element's or from a metal's Fermi level. Our marks are 25% with nine right signs in ten for each of the first two groups, and 0.5 eV for the third. By those, the first misses. Without GeO₂'s values, whose miss led us to change Ge's PAW file, the first group was 0.29 eV (26.6%) off, and the first misses. 49 more measured values have no calculated one. A measured peak's assignment to a bonding is itself often inferred, and some were measured on another shell, as Ga's and Ge's 3d. Of the shifts in the first two groups, Si's 36 were 0.20 eV (10.8%) off. As a test of the frozen core, HSE06's shifts between gas molecules were set against all-electron ΔSCF in PySCF: Si 2p was, on average over 5 shifts, 0.26 eV (12%) too large. Each value is one atom's, in one small model, and atoms of one bonding differ by a few tenths of an eV in a glass. The core is frozen but for the hole."], "members": [{"member": "a vacancy of Si (built at Si64), 8.6 Å into the Si from interface 1: Si41, 3.5 Å from the defect's centre, with bonds to three Si", "HSE06": -1.09, "r²SCAN": -1.07, "PBEsol": -0.92}, {"member": "a vacancy of Si (built at Si64), 8.6 Å into the Si from interface 1: Si71, 2.1 Å from the defect's centre, with bonds to three Si", "HSE06": -0.97, "r²SCAN": -0.97, "PBEsol": -0.83}, {"member": "a vacancy of Si (built at Si82), 6.7 Å into the Si from interface 1: Si62, 3.5 Å from the defect's centre, with bonds to three Si", "HSE06": -0.99, "r²SCAN": -0.98, "PBEsol": -0.83}, {"member": "a vacancy of Si (built at Si82), 6.7 Å into the Si from interface 1: Si81, 2.1 Å from the defect's centre, with bonds to four Si", "HSE06": -1.02, "r²SCAN": -1.01, "PBEsol": -0.86}, {"member": "a vacancy of Si (built at Si91), 4.8 Å into the Si from interface 1: Si100, 2.1 Å from the defect's centre, with bonds to three Si", "HSE06": -1.08, "r²SCAN": -1.05, "PBEsol": -0.9}, {"member": "a vacancy of Si (built at Si91), 4.8 Å into the Si from interface 1: Si94, 2.1 Å from the defect's centre, with bonds to three Si", "HSE06": -1.1, "r²SCAN": -1.09, "PBEsol": -0.93}, {"member": "a vacancy of Si (built at Si101), 2.9 Å into the Si from interface 1: Si102, 2.1 Å from the defect's centre, with bonds to three Si", "HSE06": -1.34, "r²SCAN": -1.31, "PBEsol": -1.11}], "agreement": {"margin": 0.1, "all methods": {"on_each_member's_sign": {"agree": 7, "disagree": 0}, "on_each_pair's_order": {"agree": 6, "disagree": 0, "too_close_to_tell": 15}}, "r²SCAN against HSE06": {"on_each_member's_sign": {"agree": 7, "disagree": 0}, "on_each_pair's_order": {"agree": 8, "disagree": 0, "too_close_to_tell": 13}, "mean_difference": 0.0157, "mean_absolute_difference_as_percent_of_the_mean_size": 1.4, "mean_absolute_difference_in_changes_between_members_as_percent_of_their_mean_size": 10.0}, "PBEsol against HSE06": {"on_each_member's_sign": {"agree": 7, "disagree": 0}, "on_each_pair's_order": {"agree": 6, "disagree": 0, "too_close_to_tell": 15}, "mean_difference": 0.173, "mean_absolute_difference_as_percent_of_the_mean_size": 15.9, "mean_absolute_difference_in_changes_between_members_as_percent_of_their_mean_size": 22.9}}}, {"quantity": "the change that the defect makes in an atom's Si 2p binding energy, in eV, with the defect in charge 0", "methods_and_checks": ["XPS binding energies by ΔSCF in VASP 6.6.1, with plane waves to 420 eV and PAW potentials, in the screened hybrid HSE06, the meta-GGA r²SCAN and the GGA PBEsol, each self-consistent. A binding energy is the total energy with one core electron taken from one atom, less the ground state's, with the atoms held. The valence electrons relax about the hole. The hole is spherical and has no spin, and the other core electrons are frozen, so there are no multiplets, spin–orbit splittings, satellites or widths. The structures were relaxed beforehand in our DFT code's HSE06. The runs have the one k-point (¼, ¼, ¼). The electron leaves the cell, and the hole's periodic images are removed by this study's own solution of Komsa and Pasquarello's model, with the layers' calculated optical permittivities. That leaves a lone hole at its nearest interface, with the thick layer on each side going on for ever, and with any layer of under 8.5 Å between them as it is. No layer has free carriers. The defect has the lowest form that a search found near its site, from starts that were built by rule or proposed by learned potentials. It's named as it was built, and its bonds show what it became. Only a few of the added and near atoms have a hole. Most near ones were picked for a bond to an added atom or for the largest change of their potential in our DFT code, so they aren't typical. Each charge has the spin that a search for lower electronic states found in our DFT code, and keeps it with the hole. Of the charges that stayed at the defect, those given are up to three that HSE06 has lowest as the Fermi level crosses the gap of Si, with the one at its top, and the neutral one of a bare O vacancy. None under −4 was tried, and those over +4 only for some impurities and added protons. The defect's own images are removed by that model too, with static permittivities, and its cell is lined up with the clean stack at the far atoms. Each binding energy is calculated as a difference from the same line in a gas, and put on an absolute scale by the measured Si 2p at 107.3 eV in SiH₄ (as given in Ozaki, arXiv:1607.05544, 2016). A shift uses no measured value. The valence edge of Si is its bulk's, at the layer's middle in the clean stack, in each functional's own bands, and a crystal's includes spin–orbit coupling. Its distance from this cell's last filled level is our DFT code's, with r²SCAN's for PBEsol. A measurement from the Fermi level is higher by that level's height over the edge. Against measurements, this study's HSE06 values (r²SCAN's at metals) were off on average by 0.32 eV (28.4%) in 55 shifts of atoms at interfaces or defects (with the right sign in 50 of the 51 of 0.3 eV or more), 0.33 eV (12.1%) in 16 shifts between layers (with the right sign in 16 of the 16 of 0.3 eV or more) and 0.42 eV (42% of a typical shift of 1 eV) in 38 lines counted from another element's or from a metal's Fermi level. Our marks are 25% with nine right signs in ten for each of the first two groups, and 0.5 eV for the third. By those, the first misses. Without GeO₂'s values, whose miss led us to change Ge's PAW file, the first group was 0.29 eV (26.6%) off, and the first misses. 49 more measured values have no calculated one. A measured peak's assignment to a bonding is itself often inferred, and some were measured on another shell, as Ga's and Ge's 3d. Of the shifts in the first two groups, Si's 36 were 0.20 eV (10.8%) off. As a test of the frozen core, HSE06's shifts between gas molecules were set against all-electron ΔSCF in PySCF: Si 2p was, on average over 5 shifts, 0.26 eV (12%) too large. Each value is one atom's, in one small model, and atoms of one bonding differ by a few tenths of an eV in a glass. The core is frozen but for the hole."], "members": [{"member": "a vacancy of Si (built at Si64), 8.6 Å into the Si from interface 1: Si41, 3.8 Å from the defect's centre, with bonds to four Si", "HSE06": -0.1, "r²SCAN": -0.1, "PBEsol": -0.1}, {"member": "a vacancy of Si (built at Si64), 8.6 Å into the Si from interface 1: Si71, 2.1 Å from the defect's centre, with bonds to three Si", "HSE06": 0.11, "r²SCAN": 0.02, "PBEsol": 0.03}, {"member": "a vacancy of Si (built at Si82), 6.7 Å into the Si from interface 1: Si62, 3.5 Å from the defect's centre, with bonds to four Si", "HSE06": 0.19, "r²SCAN": 0.15, "PBEsol": 0.13}, {"member": "a vacancy of Si (built at Si82), 6.7 Å into the Si from interface 1: Si81, 2.1 Å from the defect's centre, with bonds to three Si", "HSE06": 0.09, "r²SCAN": 0.0, "PBEsol": 0.0}, {"member": "a vacancy of Si (built at Si91), 4.8 Å into the Si from interface 1: Si100, 2.0 Å from the defect's centre, with bonds to three Si", "HSE06": 0.26, "r²SCAN": 0.15, "PBEsol": 0.13}, {"member": "a vacancy of Si (built at Si91), 4.8 Å into the Si from interface 1: Si94, 2.1 Å from the defect's centre, with bonds to three Si", "HSE06": 0.24, "r²SCAN": 0.14, "PBEsol": 0.12}, {"member": "a vacancy of Si (built at Si112), 1.0 Å into the Si from interface 1: Si117, 4.1 Å from the defect's centre, with bonds to three Si and one O", "note": "With the defect in charge 0, O161 lies 1.3 Å from its own site in the clean stack. Going by the potential at this atom in our DFT code's HSE06, a cell of twice the area would add -0.20 eV to its line.", "HSE06": -0.03, "r²SCAN": -0.04, "PBEsol": -0.03}, {"member": "a vacancy of Si (built at Si112), 1.0 Å into the Si from interface 1: Si119, 2.4 Å from the defect's centre, with bonds to two O and two Si", "note": "With the defect in charge 0, O161 lies 1.3 Å from its own site in the clean stack.", "HSE06": 1.03, "r²SCAN": 1.05, "PBEsol": 0.94}], "agreement": {"margin": 0.1, "all methods": {"on_each_member's_sign": {"agree": 4, "disagree": 0, "too_close_to_tell": 4}, "on_each_pair's_order": {"agree": 16, "disagree": 0, "too_close_to_tell": 12}}, "r²SCAN against HSE06": {"on_each_member's_sign": {"agree": 4, "disagree": 0, "too_close_to_tell": 4}, "on_each_pair's_order": {"agree": 18, "disagree": 0, "too_close_to_tell": 10}, "mean_difference": -0.0525, "mean_absolute_difference_as_percent_of_the_mean_size": 22.4, "mean_absolute_difference_in_changes_between_members_as_percent_of_their_mean_size": 17.2}, "PBEsol against HSE06": {"on_each_member's_sign": {"agree": 4, "disagree": 0, "too_close_to_tell": 4}, "on_each_pair's_order": {"agree": 16, "disagree": 0, "too_close_to_tell": 12}, "mean_difference": -0.0713, "mean_absolute_difference_as_percent_of_the_mean_size": 27.8, "mean_absolute_difference_in_changes_between_members_as_percent_of_their_mean_size": 16.3}}}, {"quantity": "the change that the defect makes in an atom's Si 2p binding energy, in eV, with the defect in charge −1", "methods_and_checks": ["XPS binding energies by ΔSCF in VASP 6.6.1, with plane waves to 420 eV and PAW potentials, in the screened hybrid HSE06, the meta-GGA r²SCAN and the GGA PBEsol, each self-consistent. A binding energy is the total energy with one core electron taken from one atom, less the ground state's, with the atoms held. The valence electrons relax about the hole. The hole is spherical and has no spin, and the other core electrons are frozen, so there are no multiplets, spin–orbit splittings, satellites or widths. The structures were relaxed beforehand in our DFT code's HSE06. The runs have the one k-point (¼, ¼, ¼). The electron leaves the cell, and the hole's periodic images are removed by this study's own solution of Komsa and Pasquarello's model, with the layers' calculated optical permittivities. That leaves a lone hole at its nearest interface, with the thick layer on each side going on for ever, and with any layer of under 8.5 Å between them as it is. No layer has free carriers. The defect has the lowest form that a search found near its site, from starts that were built by rule or proposed by learned potentials. It's named as it was built, and its bonds show what it became. Only a few of the added and near atoms have a hole. Most near ones were picked for a bond to an added atom or for the largest change of their potential in our DFT code, so they aren't typical. Each charge has the spin that a search for lower electronic states found in our DFT code, and keeps it with the hole. Of the charges that stayed at the defect, those given are up to three that HSE06 has lowest as the Fermi level crosses the gap of Si, with the one at its top, and the neutral one of a bare O vacancy. None under −4 was tried, and those over +4 only for some impurities and added protons. The defect's own images are removed by that model too, with static permittivities, and its cell is lined up with the clean stack at the far atoms. Each binding energy is calculated as a difference from the same line in a gas, and put on an absolute scale by the measured Si 2p at 107.3 eV in SiH₄ (as given in Ozaki, arXiv:1607.05544, 2016). A shift uses no measured value. The valence edge of Si is its bulk's, at the layer's middle in the clean stack, in each functional's own bands, and a crystal's includes spin–orbit coupling. Its distance from this cell's last filled level is our DFT code's, with r²SCAN's for PBEsol. A measurement from the Fermi level is higher by that level's height over the edge. Against measurements, this study's HSE06 values (r²SCAN's at metals) were off on average by 0.32 eV (28.4%) in 55 shifts of atoms at interfaces or defects (with the right sign in 50 of the 51 of 0.3 eV or more), 0.33 eV (12.1%) in 16 shifts between layers (with the right sign in 16 of the 16 of 0.3 eV or more) and 0.42 eV (42% of a typical shift of 1 eV) in 38 lines counted from another element's or from a metal's Fermi level. Our marks are 25% with nine right signs in ten for each of the first two groups, and 0.5 eV for the third. By those, the first misses. Without GeO₂'s values, whose miss led us to change Ge's PAW file, the first group was 0.29 eV (26.6%) off, and the first misses. 49 more measured values have no calculated one. A measured peak's assignment to a bonding is itself often inferred, and some were measured on another shell, as Ga's and Ge's 3d. Of the shifts in the first two groups, Si's 36 were 0.20 eV (10.8%) off. As a test of the frozen core, HSE06's shifts between gas molecules were set against all-electron ΔSCF in PySCF: Si 2p was, on average over 5 shifts, 0.26 eV (12%) too large. Each value is one atom's, in one small model, and atoms of one bonding differ by a few tenths of an eV in a glass. The core is frozen but for the hole."], "members": [{"member": "a vacancy of Si (built at Si64), 8.6 Å into the Si from interface 1: Si41, 3.8 Å from the defect's centre, with bonds to four Si", "HSE06": -0.45, "r²SCAN": -0.44, "PBEsol": -0.39}, {"member": "a vacancy of Si (built at Si64), 8.6 Å into the Si from interface 1: Si71, 2.1 Å from the defect's centre, with bonds to three Si", "HSE06": -1.01, "r²SCAN": -1.0, "PBEsol": -0.83}, {"member": "a vacancy of Si (built at Si82), 6.7 Å into the Si from interface 1: Si62, 3.8 Å from the defect's centre, with bonds to four Si", "HSE06": -0.45, "r²SCAN": -0.44, "PBEsol": -0.39}, {"member": "a vacancy of Si (built at Si82), 6.7 Å into the Si from interface 1: Si81, 2.1 Å from the defect's centre, with bonds to three Si", "note": "Going by the potential at this atom in our DFT code's HSE06, a cell of twice the area would add +0.25 eV to its line.", "HSE06": -1.17, "r²SCAN": -1.17, "PBEsol": -0.99}, {"member": "a vacancy of Si (built at Si91), 4.8 Å into the Si from interface 1: Si100, 2.1 Å from the defect's centre, with bonds to three Si", "note": "In HSE06 and r²SCAN the hole on Si100 in charge −1 moves the unpaired electrons among the defect's atoms, which is counted in its screening, though sudden photoemission need not do that.", "HSE06": -1.07, "r²SCAN": -1.05, "PBEsol": -0.87}, {"member": "a vacancy of Si (built at Si91), 4.8 Å into the Si from interface 1: Si94, 2.2 Å from the defect's centre, with bonds to three Si", "note": "In HSE06, r²SCAN and PBEsol the hole on Si94 in charge −1 moves the unpaired electrons among the defect's atoms, which is counted in its screening, though sudden photoemission need not do that.", "HSE06": -0.99, "r²SCAN": -0.99, "PBEsol": -0.81}, {"member": "a vacancy of Si (built at Si101), 2.9 Å into the Si from interface 1: Si102, 2.2 Å from the defect's centre, with bonds to three Si", "note": "In HSE06 and r²SCAN the hole on Si102 in charge −1 moves the unpaired electrons among the defect's atoms, which is counted in its screening, though sudden photoemission need not do that.", "HSE06": -1.08, "r²SCAN": -1.07, "PBEsol": -0.88}, {"member": "a vacancy of Si (built at Si112), 1.0 Å into the Si from interface 1: Si117, 3.9 Å from the defect's centre, with bonds to three Si and one O", "HSE06": -0.53, "r²SCAN": -0.51, "PBEsol": -0.45}, {"member": "a vacancy of Si (built at Si112), 1.0 Å into the Si from interface 1: Si119, 2.4 Å from the defect's centre, with bonds to two O and two Si", "HSE06": 0.69, "r²SCAN": 0.73, "PBEsol": 0.67}], "agreement": {"margin": 0.1, "all methods": {"on_each_member's_sign": {"agree": 9, "disagree": 0}, "on_each_pair's_order": {"agree": 25, "disagree": 0, "too_close_to_tell": 11}}, "r²SCAN against HSE06": {"on_each_member's_sign": {"agree": 9, "disagree": 0}, "on_each_pair's_order": {"agree": 25, "disagree": 0, "too_close_to_tell": 11}, "mean_difference": 0.0133, "mean_absolute_difference_as_percent_of_the_mean_size": 1.6, "mean_absolute_difference_in_changes_between_members_as_percent_of_their_mean_size": 2.2}, "PBEsol against HSE06": {"on_each_member's_sign": {"agree": 9, "disagree": 0}, "on_each_pair's_order": {"agree": 25, "disagree": 0, "too_close_to_tell": 11}, "mean_difference": 0.124, "mean_absolute_difference_as_percent_of_the_mean_size": 15.6, "mean_absolute_difference_in_changes_between_members_as_percent_of_their_mean_size": 14.8}}}, {"quantity": "the change that the defect makes in an atom's O 1s binding energy, in eV, with the defect in charge −1", "methods_and_checks": ["XPS binding energies by ΔSCF in VASP 6.6.1, with plane waves to 420 eV and PAW potentials, in the screened hybrid HSE06, the meta-GGA r²SCAN and the GGA PBEsol, each self-consistent. A binding energy is the total energy with one core electron taken from one atom, less the ground state's, with the atoms held. The valence electrons relax about the hole. The hole is spherical and has no spin, and the other core electrons are frozen, so there are no multiplets, spin–orbit splittings, satellites or widths. The structures were relaxed beforehand in our DFT code's HSE06. The runs have the one k-point (¼, ¼, ¼). The electron leaves the cell, and the hole's periodic images are removed by this study's own solution of Komsa and Pasquarello's model, with the layers' calculated optical permittivities. That leaves a lone hole at its nearest interface, with the thick layer on each side going on for ever, and with any layer of under 8.5 Å between them as it is. No layer has free carriers. The defect has the lowest form that a search found near its site, from starts that were built by rule or proposed by learned potentials. It's named as it was built, and its bonds show what it became. Only a few of the added and near atoms have a hole. Most near ones were picked for a bond to an added atom or for the largest change of their potential in our DFT code, so they aren't typical. Each charge has the spin that a search for lower electronic states found in our DFT code, and keeps it with the hole. Of the charges that stayed at the defect, those given are up to three that HSE06 has lowest as the Fermi level crosses the gap of Si, with the one at its top, and the neutral one of a bare O vacancy. None under −4 was tried, and those over +4 only for some impurities and added protons. The defect's own images are removed by that model too, with static permittivities, and its cell is lined up with the clean stack at the far atoms. Each binding energy is calculated as a difference from the same line in a gas, and put on an absolute scale by the measured O 1s at 539.9 eV in H₂O (as given in Huang, J. Chem. Theory Comput., 20, 7990, 2024). A shift uses no measured value. The valence edge of Si is its bulk's, at the layer's middle in the clean stack, in each functional's own bands, and a crystal's includes spin–orbit coupling. Its distance from this cell's last filled level is our DFT code's, with r²SCAN's for PBEsol. A measurement from the Fermi level is higher by that level's height over the edge. Against measurements, this study's HSE06 values (r²SCAN's at metals) were off on average by 0.32 eV (28.4%) in 55 shifts of atoms at interfaces or defects (with the right sign in 50 of the 51 of 0.3 eV or more), 0.33 eV (12.1%) in 16 shifts between layers (with the right sign in 16 of the 16 of 0.3 eV or more) and 0.42 eV (42% of a typical shift of 1 eV) in 38 lines counted from another element's or from a metal's Fermi level. Our marks are 25% with nine right signs in ten for each of the first two groups, and 0.5 eV for the third. By those, the first misses. Without GeO₂'s values, whose miss led us to change Ge's PAW file, the first group was 0.29 eV (26.6%) off, and the first misses. 49 more measured values have no calculated one. A measured peak's assignment to a bonding is itself often inferred, and some were measured on another shell, as Ga's and Ge's 3d. Of the shifts in the first two groups, O's 12 were 0.50 eV (32.1%) off. As a test of the frozen core, HSE06's shifts between gas molecules were set against all-electron ΔSCF in PySCF: O 1s was, on average over 15 shifts, 0.02 eV (1%) off. Each value is one atom's, in one small model, and atoms of one bonding differ by a few tenths of an eV in a glass. The core is frozen but for the hole."], "members": [{"member": "a vacancy of Si (built at Si101), 2.9 Å into the Si from interface 1: O161, 2.6 Å from the defect's centre, with bonds to two Si", "HSE06": -0.28, "r²SCAN": -0.27, "PBEsol": -0.23}, {"member": "a vacancy of Si (built at Si112), 1.0 Å into the Si from interface 1: O161, 1.5 Å from the defect's centre, with bonds to two Si", "HSE06": -0.33, "r²SCAN": -0.33, "PBEsol": -0.24}], "agreement": {"margin": 0.1, "all methods": {"on_each_member's_sign": {"agree": 2, "disagree": 0}, "on_each_pair's_order": {"agree": 0, "disagree": 0, "too_close_to_tell": 1}}, "r²SCAN against HSE06": {"on_each_member's_sign": {"agree": 2, "disagree": 0}, "on_each_pair's_order": {"agree": 0, "disagree": 0, "too_close_to_tell": 1}, "mean_difference": 0.005, "mean_absolute_difference_as_percent_of_the_mean_size": 1.6, "mean_absolute_difference_in_changes_between_members_as_percent_of_their_mean_size": null}, "PBEsol against HSE06": {"on_each_member's_sign": {"agree": 2, "disagree": 0}, "on_each_pair's_order": {"agree": 0, "disagree": 0, "too_close_to_tell": 1}, "mean_difference": 0.07, "mean_absolute_difference_as_percent_of_the_mean_size": 23.0, "mean_absolute_difference_in_changes_between_members_as_percent_of_their_mean_size": null}}}]}